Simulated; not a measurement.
{"formula": "Ca6N3H2Br", "space_group": "P-3m1", "property": "spin–orbit splittings at the band edges", "method": {"name": "r²SCAN with spin–orbit coupling", "program": "dft", "known_error": "In our tests on 11 semiconductors with no atom heavier than tellurium, r²SCAN's split-off energies were typically 5% under the measured ones (in Carrier and Wei, arXiv:cond-mat/0403409), while its gaps are usually too narrow, and its spin splittings have had only one test against measurement (Sakano et al., arXiv:1205.3005)."}, "notes": ["The bands, and so the gap, were made self-consistent with spin–orbit coupling, with no atom moved.", "The crystal has an inversion, which with time reversal keeps every level twofold, so no band's spins are split.", "The remaining notes are on the crystal's structure and ground state.", "The gap in r²SCAN is typically 20 to 30% too narrow, by our tests."], "values": {"r²SCAN_gap_without_the_coupling_eV": 2.5, "r²SCAN_gap_with_the_coupling_eV": 2.5, "valence_top_at": "M", "conduction_bottom_at": "M", "valence_spin_splitting_meV": 0, "valence_spin_splitting_coefficient_α_eV_Å": 0, "conduction_spin_splitting_meV": 0, "conduction_spin_splitting_coefficient_α_eV_Å": 0}, "structure": {"cell": {"a": 3.611, "c": 18.502}, "sites": [["Ca", "2c", 0, 0, 0.2459], ["Ca", "2d", "1/3", "2/3", 0.0664], ["Ca", "2d", "1/3", "2/3", 0.6212], ["N", "1a", 0, 0, 0], ["N", "2d", "1/3", "2/3", 0.3124], ["H", "2d", "1/3", "2/3", 0.8438], ["Br", "1b", 0, 0, 0.5]], "relaxed_in": "r²SCAN", "starting_structure": "a calculated one, made by putting other elements into a structure from the Materials Project or the Crystallography Open Database and relaxing it with the learned potential PET-OMat"}, "ground_state": {"method": "r²SCAN", "program": "dft", "energy_above_hull_meV_per_atom": 6, "magnetic_order": "none"}, "notes_on_the_results": {"notes": ["Without the coupling, neither edge is a threefold level that lies clear of the other bands, so no split-off energy is given."]}, "run_times": {"this_property": ["r²SCAN+SOC single point with band energies (12 atoms, 98 k-points, with a search for the band edges over many further k-points): 14 s on 16 vCPUs (Intel Xeon)."]}}